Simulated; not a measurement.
{"film": "amorphous In–Ga–Zn oxide (In:Ga:Zn = 3:1:2)", "defect": "none", "method": "Plane-wave PAW DFT in VASP 6.6.1, with the potentials In_d, Ga_d_GW, Zn, O and H, at 450 eV, in a periodic amorphous cell of about 72 metal atoms, made self-consistent at the one k-point (¼, ¼, ¼). Each run begins with a rough one in PBEsol, which in a charged cell gives a BRMIX warning, as it starts from neutral atoms. Every run is a single point at a structure that r²SCAN relaxed in our DFT code, in a cell that a learned potential had quenched. The O K edge is the absorption of X-rays by one O's 1s electron, in the dipole approximation, as the mean of three polarisations. The cell is made self-consistent, without spin, with a whole 1s electron or half of one taken from that O and from the cell, in the meta-GGA r²SCAN or LAK. With that density held, the empty levels are found at four special k-points. A line's energy is its level, plus the cost in total energy of the whole hole in the same functional, plus one constant for each method, which puts crystalline ZnO's highest peak at 537.6 eV, the median of seven published spectra, which span 1.1 eV. Lines are Gaussians, 1 eV wide at half height, and there are no vibrations or excitations of a second electron. Everything is for 528 to 548 eV. The edge is where the cross-section first reaches 0.25 Mb, the mean energy is weighted by it, and a peak is a maximum that stands out by 3% of the highest. An initial-state shift is the depth of r²SCAN's 1s level with no hole, less the mean in the perfect cell. The O were drawn at random. In, Ga and Zn count as bonded to O within 2.65, 2.35 and 2.5 Å, and to H within 2.45, 2.2 and 2.25, and H to O within 1.3.", "film's_making": "The film is modelled by 7 cubic, periodic and stoichiometric cells of 168 atoms, with no surface and no hydrogen of their own. A learned potential cooled each from a melt, at 10 K/ps from 1,900 to 700 K, at no pressure. 1 more of this film's cells was dropped for beginning to crystallise. r²SCAN relaxed the cells to zero pressure, though a cube keeps a shear stress of about 1 GPa, and aged them: it put a vacancy (neutral, and +2) or a proton at each O, or a hydride beside each metal atom, relaxed, undid that and relaxed again, and kept any form that was over 0.04 eV lower with no O–O or metal–metal bond. A wider search can still find lower ones. A sputtered or ALD film isn't made so, and its structure may differ.", "known_errors": "At three sites in r²SCAN with a whole hole, a 3×3×3 mesh in place of the four k-points changed the cross-section by 1% on average, and moved the edge and peaks by at most 0.1 eV, though a faint peak can come or go. No larger cell was tried, and no second code has repeated a spectrum.", "lab_check": "Six measured peaks of crystalline β-Ga₂O₃, In₂O₃ and Mg(OH)₂ were compared with our nearest ones. On the scale that we had fixed beforehand, from the highest peaks of ZnO and MgO, r²SCAN's with a whole hole were 1.0 eV off on average, or 30% of the peaks' spacing, which misses our bar of 15%. That matched different peaks of MgO, so after seeing the spectra we set the scale here on ZnO alone. On it the miss is 0.5 eV (15%) with a whole hole in either functional, which is no fresh test. Half a hole does as well on the oxides, but gives no separate first peak in the hydroxide. The heights weren't checked, and we found no measured spectrum of a film like these or of a defect.", "series": "O K edges: perfect cells of amorphous In–Ga–Zn oxide (In:Ga:Zn = 3:1:2)", "cell": {"name": "cell 4", "atoms": "In36 Ga12 Zn24 O96", "side_Å": 12.93, "film's_density_g/cm³": 6.19}, "atoms": [{"O": "atom 96", "neighbours_(and_how_many_O_each_metal_has)": "In at 2.08 Å (6 O), In at 2.10 Å (5 O), In at 2.10 Å (5 O)", "initial-state_shift_in_r²SCAN_eV": -0.68, "cross-section_in_Mb_at_every_0.5_eV_from_528_eV": {"r²SCAN, whole hole": "0.00 0.00 0.00 0.01 0.03 0.12 0.27 0.49 0.71 0.77 0.63 0.50 0.47 0.51 0.56 0.58 0.54 0.53 0.63 0.75 0.76 0.77 0.82 0.84 0.81 0.73 0.64 0.59 0.53 0.45 0.38 0.34 0.31 0.31 0.30 0.28 0.24 0.21 0.23 0.25 0.26"}, "peaks_in_eV_(and_Mb)": {"r²SCAN, whole hole": "532.4 (0.77), 535.4 (0.58), 539.4 (0.84)", "r²SCAN, half a hole": "532.3 (0.79), 535.1 (0.61), 539.6 (1.06)", "LAK, whole hole": "532.3 (0.73), 535.4 (0.56), 539.5 (0.81)"}, "edge_eV": {"r²SCAN, whole hole": 530.94, "r²SCAN, half a hole": 530.73, "LAK, whole hole": 530.89}, "mean_energy_eV": {"r²SCAN, whole hole": 538.31, "r²SCAN, half a hole": 538.48, "LAK, whole hole": 538.3}}, {"O": "atom 74", "neighbours_(and_how_many_O_each_metal_has)": "Ga at 1.85 Å (4 O), In at 2.11 Å (5 O), In at 2.13 Å (6 O)", "initial-state_shift_in_r²SCAN_eV": -0.3, "cross-section_in_Mb_at_every_0.5_eV_from_528_eV": {"r²SCAN, whole hole": "0.00 0.00 0.00 0.00 0.01 0.03 0.08 0.17 0.29 0.43 0.61 0.72 0.76 0.77 0.69 0.63 0.70 0.89 1.20 1.27 1.07 0.83 0.65 0.57 0.56 0.54 0.47 0.37 0.31 0.29 0.30 0.30 0.28 0.25 0.24 0.26 0.30 0.34 0.34 0.33 0.34"}, "peaks_in_eV_(and_Mb)": {"r²SCAN, whole hole": "534.3 (0.78), 537.3 (1.29)", "r²SCAN, half a hole": "534.1 (0.76), 537.6 (1.44)", "LAK, whole hole": "534.4 (0.76), 537.3 (1.24)"}, "edge_eV": {"r²SCAN, whole hole": 531.83, "r²SCAN, half a hole": 531.73, "LAK, whole hole": 531.85}, "mean_energy_eV": {"r²SCAN, whole hole": 538.38, "r²SCAN, half a hole": 538.68, "LAK, whole hole": 538.37}}, {"O": "atom 111", "neighbours_(and_how_many_O_each_metal_has)": "Ga at 1.79 Å (4 O), Zn at 1.94 Å (4 O), Zn at 2.05 Å (4 O)", "initial-state_shift_in_r²SCAN_eV": -0.03, "cross-section_in_Mb_at_every_0.5_eV_from_528_eV": {"r²SCAN, whole hole": "0.00 0.00 0.00 0.00 0.00 0.01 0.04 0.09 0.19 0.34 0.56 0.82 1.03 1.01 0.85 0.81 0.90 0.92 0.86 0.81 0.76 0.66 0.65 0.66 0.59 0.51 0.47 0.44 0.40 0.33 0.28 0.30 0.35 0.37 0.36 0.35 0.38 0.39 0.38 0.39 0.42"}, "peaks_in_eV_(and_Mb)": {"r²SCAN, whole hole": "534.2 (1.05), 536.3 (0.93)", "r²SCAN, half a hole": "536.4 (0.99), 544.1 (0.43)", "LAK, whole hole": "534.1 (1.01), 536.3 (0.90), 539.3 (0.65)"}, "edge_eV": {"r²SCAN, whole hole": 532.22, "r²SCAN, half a hole": 532.21, "LAK, whole hole": 532.16}, "mean_energy_eV": {"r²SCAN, whole hole": 538.64, "r²SCAN, half a hole": 538.94, "LAK, whole hole": 538.62}}, {"O": "atom 115", "neighbours_(and_how_many_O_each_metal_has)": "Zn at 1.96 Å (5 O), In at 2.05 Å (5 O), In at 2.07 Å (5 O)", "initial-state_shift_in_r²SCAN_eV": -0.7, "cross-section_in_Mb_at_every_0.5_eV_from_528_eV": {"r²SCAN, whole hole": "0.00 0.00 0.00 0.01 0.04 0.10 0.24 0.46 0.62 0.62 0.60 0.64 0.73 0.84 0.84 0.75 0.65 0.62 0.62 0.61 0.55 0.52 0.56 0.62 0.63 0.61 0.54 0.47 0.42 0.40 0.37 0.36 0.35 0.35 0.36 0.38 0.40 0.41 0.43 0.43 0.41"}, "peaks_in_eV_(and_Mb)": {"r²SCAN, whole hole": "532.2 (0.63), 534.7 (0.85), 539.8 (0.63)", "r²SCAN, half a hole": "535.1 (0.98), 539.6 (0.78), 547.0 (0.49)", "LAK, whole hole": "532.1 (0.62), 534.6 (0.83), 539.7 (0.62), 547.2 (0.43)"}, "edge_eV": {"r²SCAN, whole hole": 531.02, "r²SCAN, half a hole": 530.82, "LAK, whole hole": 530.95}, "mean_energy_eV": {"r²SCAN, whole hole": 538.52, "r²SCAN, half a hole": 538.64, "LAK, whole hole": 538.46}}, {"O": "atom 137", "neighbours_(and_how_many_O_each_metal_has)": "In at 2.16 Å (5 O), In at 2.16 Å (5 O), Ga at 2.17 Å (5 O), In at 2.24 Å (6 O)", "initial-state_shift_in_r²SCAN_eV": -0.35, "cross-section_in_Mb_at_every_0.5_eV_from_528_eV": {"r²SCAN, whole hole": "0.00 0.00 0.00 0.01 0.05 0.13 0.25 0.45 0.62 0.71 0.74 0.71 0.61 0.52 0.51 0.53 0.55 0.51 0.50 0.55 0.64 0.81 1.00 1.05 0.94 0.80 0.66 0.53 0.43 0.37 0.37 0.36 0.34 0.33 0.35 0.35 0.33 0.33 0.34 0.33 0.30"}, "peaks_in_eV_(and_Mb)": {"r²SCAN, whole hole": "532.9 (0.74), 535.9 (0.55), 539.3 (1.05)", "r²SCAN, half a hole": "533.2 (0.78), 535.4 (0.62), 539.6 (1.13)", "LAK, whole hole": "533.0 (0.71), 535.8 (0.53), 539.3 (1.00)"}, "edge_eV": {"r²SCAN, whole hole": 530.99, "r²SCAN, half a hole": 530.7, "LAK, whole hole": 530.94}, "mean_energy_eV": {"r²SCAN, whole hole": 538.53, "r²SCAN, half a hole": 538.66, "LAK, whole hole": 538.55}}, {"O": "atom 144", "neighbours_(and_how_many_O_each_metal_has)": "Ga at 1.82 Å (4 O), Ga at 1.84 Å (4 O), In at 2.27 Å (6 O)", "initial-state_shift_in_r²SCAN_eV": 0.31, "cross-section_in_Mb_at_every_0.5_eV_from_528_eV": {"r²SCAN, whole hole": "0.00 0.00 0.00 0.00 0.00 0.00 0.01 0.04 0.12 0.24 0.44 0.76 1.16 1.35 1.17 0.92 0.82 0.79 0.78 0.70 0.66 0.66 0.58 0.51 0.47 0.46 0.44 0.43 0.46 0.49 0.46 0.39 0.33 0.28 0.27 0.28 0.31 0.37 0.40 0.39 0.38"}, "peaks_in_eV_(and_Mb)": {"r²SCAN, whole hole": "534.5 (1.35), 542.5 (0.49)", "r²SCAN, half a hole": "534.7 (1.20), 536.4 (1.08), 538.1 (0.92), 542.4 (0.64)", "LAK, whole hole": "534.4 (1.34), 542.6 (0.48)"}, "edge_eV": {"r²SCAN, whole hole": 532.52, "r²SCAN, half a hole": 532.6, "LAK, whole hole": 532.48}, "mean_energy_eV": {"r²SCAN, whole hole": 538.58, "r²SCAN, half a hole": 538.9, "LAK, whole hole": 538.54}}, {"O": "atom 94", "neighbours_(and_how_many_O_each_metal_has)": "Zn at 2.01 Å (4 O), In at 2.14 Å (5 O), In at 2.21 Å (6 O), In at 2.23 Å (5 O)", "initial-state_shift_in_r²SCAN_eV": 0.48, "cross-section_in_Mb_at_every_0.5_eV_from_528_eV": {"r²SCAN, whole hole": "0.00 0.00 0.00 0.00 0.01 0.03 0.11 0.29 0.63 0.88 0.87 0.81 0.77 0.73 0.69 0.66 0.71 0.73 0.73 0.74 0.66 0.58 0.54 0.53 0.57 0.56 0.53 0.49 0.41 0.37 0.35 0.35 0.35 0.34 0.32 0.32 0.32 0.31 0.30 0.29 0.30"}, "peaks_in_eV_(and_Mb)": {"r²SCAN, whole hole": "532.7 (0.89), 537.3 (0.74), 540.1 (0.57)", "r²SCAN, half a hole": "532.9 (0.95), 537.1 (0.93), 539.8 (0.71)", "LAK, whole hole": "532.6 (0.87), 536.3 (0.70), 540.1 (0.55)"}, "edge_eV": {"r²SCAN, whole hole": 531.42, "r²SCAN, half a hole": 531.24, "LAK, whole hole": 531.35}, "mean_energy_eV": {"r²SCAN, whole hole": 538.18, "r²SCAN, half a hole": 538.26, "LAK, whole hole": 538.14}}, {"O": "atom 101", "neighbours_(and_how_many_O_each_metal_has)": "Ga at 1.88 Å (4 O), Zn at 1.94 Å (4 O), Ga at 2.07 Å (5 O)", "initial-state_shift_in_r²SCAN_eV": -0.07, "cross-section_in_Mb_at_every_0.5_eV_from_528_eV": {"r²SCAN, whole hole": "0.00 0.00 0.00 0.00 0.00 0.01 0.04 0.10 0.21 0.37 0.62 0.84 1.01 1.18 1.19 0.99 0.81 0.71 0.69 0.71 0.73 0.74 0.69 0.57 0.45 0.42 0.39 0.36 0.36 0.38 0.41 0.39 0.34 0.31 0.34 0.42 0.46 0.44 0.41 0.40 0.41"}, "peaks_in_eV_(and_Mb)": {"r²SCAN, whole hole": "534.8 (1.22), 538.4 (0.74), 543.0 (0.41), 546.0 (0.46)", "r²SCAN, half a hole": "534.9 (1.25), 538.5 (1.00), 545.8 (0.52)", "LAK, whole hole": "534.7 (1.17), 538.5 (0.72), 542.9 (0.41), 546.0 (0.45)"}, "edge_eV": {"r²SCAN, whole hole": 532.17, "r²SCAN, half a hole": 532.15, "LAK, whole hole": 532.06}, "mean_energy_eV": {"r²SCAN, whole hole": 538.6, "r²SCAN, half a hole": 538.86, "LAK, whole hole": 538.56}}], "mean_spectrum_of_those_atoms": {"cross-section_in_Mb_at_every_0.5_eV_from_528_eV": {"r²SCAN, whole hole": "0.00 0.00 0.00 0.00 0.02 0.05 0.13 0.26 0.42 0.55 0.63 0.72 0.82 0.86 0.81 0.74 0.71 0.71 0.75 0.77 0.73 0.70 0.68 0.67 0.63 0.58 0.52 0.46 0.41 0.39 0.37 0.35 0.33 0.32 0.32 0.33 0.34 0.35 0.35 0.35 0.35", "r²SCAN, half a hole": "0.00 0.00 0.00 0.02 0.04 0.09 0.18 0.30 0.44 0.55 0.63 0.70 0.78 0.85 0.86 0.83 0.81 0.82 0.87 0.89 0.88 0.88 0.87 0.84 0.80 0.75 0.69 0.60 0.53 0.49 0.45 0.42 0.40 0.38 0.38 0.39 0.40 0.40 0.40 0.40 0.39", "LAK, whole hole": "0.00 0.00 0.00 0.01 0.02 0.06 0.14 0.27 0.43 0.54 0.62 0.72 0.80 0.84 0.79 0.72 0.69 0.69 0.72 0.73 0.69 0.66 0.66 0.64 0.61 0.56 0.51 0.45 0.41 0.38 0.36 0.34 0.33 0.31 0.31 0.32 0.34 0.34 0.35 0.34 0.34"}, "peaks_in_eV_(and_Mb)": {"r²SCAN, whole hole": "534.5 (0.86), 537.3 (0.77)", "r²SCAN, half a hole": "534.8 (0.86), 537.4 (0.89)", "LAK, whole hole": "534.5 (0.84), 537.3 (0.73)"}, "edge_eV": {"r²SCAN, whole hole": 531.46, "r²SCAN, half a hole": 531.3, "LAK, whole hole": 531.42}, "mean_energy_eV": {"r²SCAN, whole hole": 538.47, "r²SCAN, half a hole": 538.68, "LAK, whole hole": 538.44}}, "run_times": ["r²SCAN ground state, with core levels and field gradients, in VASP (168 atoms): 1,009 s on 16 vCPUs (Intel Xeon).", "r²SCAN single point with a core hole, and its absorption at that density, in VASP, 8 runs (168 atoms): 1,422 to 2,951 s each on 16 vCPUs (AMD EPYC, Intel Xeon).", "r²SCAN single point with half a core hole, and its absorption at that density, in VASP, 8 runs (168 atoms): 1,687 to 2,744 s each on 16 vCPUs (AMD EPYC, Intel Xeon).", "LAK single point with a core hole, and its absorption at that density, in VASP, 8 runs (168 atoms): 1,800 to 3,021 s each on 16 vCPUs (AMD EPYC, Intel Xeon).", "LAK ground state, with core levels and field gradients, in VASP (168 atoms): 1,042 s on 16 vCPUs (Intel Xeon)."]}